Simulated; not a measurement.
{"formula": "C9H14GdN3O10", "space_group": "P-1", "property": "Mössbauer parameters", "of": {"nucleus": "155Gd"}, "method": {"name": "r²SCAN+rVV10", "program": "dft", "known_error": "In our tests its isomer shifts missed 17 measured ones by 0.02 mm/s on average, of a range of 0.7."}, "notes": ["The parameters are for atoms at rest. Velocities are for the γ ray of 86.5 keV. The coupling is eQVzz, for the ground level's tabulated quadrupole moment Q of +1270 mb (Stone, IAEA, INDC(NDS)-0833, 2021).", "The isomer shift is against a source in SmPd₃, from the density at the nucleus by a straight line that is fitted to the measured shifts of 17 sites. Thirteen of those sites are in closely related silicides, and none is in an oxide. In our tests on three metals, Vzz was 0.4 to 1.6 times the measured one.", "Spin–orbit coupling is left out, which can move the gradients at and beside Gd. In our tests it moved some heavy elements' by next to nothing, and Bi's in Bi₂Se₃ by over half.", "The gradients are those of the magnetic state, whose order, uneven filling of the orbitals or slight distortion can give a site a gradient or an asymmetry that the structure's symmetry forbids.", "The remaining notes are on the crystal's structure and ground state.", "The gap in r²SCAN+rVV10 is typically 20 to 30% too narrow, by our tests.", "r²SCAN+rVV10 can choose the wrong magnetic order, or give one to a crystal that really has none."], "caution": "The crystal's structure or ground state is in some doubt; see the notes after the results.", "values": {"sites": {"Gd": {"isomer_shift_mm_per_s": 0.58, "quadrupole_coupling_mm_per_s": -2.39, "Vzz_1e21_V_per_m2": -5.44, "asymmetry": 0.47, "Vzz_axis": "at 69° to its shortest bond (to O)"}}}, "structure": {"cell": {"a": 8.143, "b": 8.801, "c": 10.502, "alpha": 82.21, "beta": 71.88, "gamma": 71.24}, "sites": [["N", "2i", 0.2106, 0.2309, 0.0767], ["N", "2i", 0.2226, 0.119, 0.2907], ["N", "2i", 0.2812, 0.3666, 0.2179], ["H", "2i", 0.0644, 0.5767, 0.3893], ["H", "2i", 0.0882, 0.6985, 0.2434], ["H", "2i", 0.0804, 0.1548, 0.9693], ["H", "2i", 0.1259, 0.3401, 0.9111], ["H", "2i", 0.252, 0.7756, 0.7659], ["H", "2i", 0.2443, 0.8506, 0.9915], ["H", "2i", 0.2633, 0.6591, 0.6563], ["H", "2i", 0.2826, 0.6707, 0.966], ["H", "2i", 0.2783, 0.4084, 0.5552], ["H", "2i", 0.4088, 0.5444, 0.1545], ["H", "2i", 0.4167, 0.4524, 0.3137], ["H", "2i", 0.4193, 0.0163, 0.8944], ["H", "2i", 0.4229, 0.3956, 0.6244], ["H", "2i", 0.4532, 0.1984, 0.8183], ["Gd", "2i", 0.2483, 0.9887, 0.5115], ["C", "2i", 0.1604, 0.6301, 0.3147], ["C", "2i", 0.1805, 0.2188, 0.949], ["C", "2i", 0.1943, 0.7476, 0.3856], ["C", "2i", 0.2102, 0.0993, 0.1691], ["C", "2i", 0.2558, 0.3623, 0.0948], ["C", "2i", 0.253, 0.2502, 0.3166], ["C", "2i", 0.3198, 0.0902, 0.7283], ["C", "2i", 0.3302, 0.5007, 0.2479], ["C", "2i", 0.3551, 0.1308, 0.8491], ["O", "2i", 0.0602, 0.8569, 0.4507], ["O", "2i", 0.1626, 0.1003, 0.7293], ["O", "2i", 0.1983, 0.9749, 0.1374], ["O", "2i", 0.2503, 0.7701, 0.6732], ["O", "2i", 0.2605, 0.2645, 0.4323], ["O", "2i", 0.2718, 0.4685, 0.0076], ["O", "2i", 0.2926, 0.773, 0.9212], ["O", "2i", 0.2989, 0.4553, 0.6253], ["O", "2i", 0.3512, 0.7404, 0.3853], ["O", "2i", 0.451, 0.039, 0.624]], "relaxed_in": "r²SCAN+rVV10", "starting_structure": "a measured one from the Crystallography Open Database"}, "ground_state": {"method": "r²SCAN+rVV10", "program": "dft", "energy_above_hull_meV_per_atom": 104, "magnetic_order": "ferromagnetic", "kind_of_order_is_decided_in_this_method": false}, "notes_on_the_results": {"notes": ["No hyperfine field is given, since in our tests at Eu and Gd its contact part was 3 to 8 times the whole measured field.", "The remaining notes are on the crystal's structure and ground state.", "The magnetic order is undecided, since the lowest states are too close to rank with confidence."]}, "run_times": {"this_property": ["r²SCAN+rVV10 single point with electric field gradients (74 atoms, 80 k-points, spin-polarised): 4.3 min on 16 vCPUs (AMD EPYC)."]}}